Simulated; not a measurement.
{"formula": "BeS", "space_group": "P6_3mc", "property": "infrared spectrum", "method": {"name": "r²SCAN, from the harmonic vibrations at Γ and the Born charges", "program": "dft", "known_error": "In our tests of r²SCAN on 200 measured infrared and Raman lines of 41 crystals, half of the frequencies were within 1.6% and nine in ten within 7%, soft ones worst, but no intensity was compared with a measurement."}, "notes": ["By symmetry, the optical modes are 2E2, seen in Raman spectra alone; A1 + E1, seen in both Raman and infrared spectra; and 2B1, seen in neither.", "Only a few kinds of bond are examined in naming a mode's motion, so it may also stretch others.", "The lines are at their harmonic, transverse frequencies. Stability away from Γ wasn't calculated. Intensities are areas, averaged over directions and for a mole of the formula as it's written. A relative one has the largest as 100, and is null where symmetry forbids the line. Brackets give the direction of the field that is absorbed. Only the main shares of the kinetic energy are given.", "The remaining notes are on the crystal's structure and ground state.", "The gap in r²SCAN is typically 20 to 30% too narrow, by our tests."], "structure": {"cell": {"a": 3.434, "c": 5.661}, "sites": [["Be", "2b", "1/3", "2/3", 0], ["S", "2b", "1/3", "2/3", 0.374]], "relaxed_in": "r²SCAN", "starting_structure": "a calculated one from the Alexandria database"}, "values": {"infrared_active_lines": 2, "strongest_line_cm-1": 566, "its_intensity_km_per_mol": 723, "total_intensity_km_per_mol": 1128, "highest_polar_longitudinal_frequency_cm-1": 671, "lines": [{"frequency_cm-1": 167, "symmetry": "E2", "relative_intensity": null, "raman_active": true, "kinetic_energy": "S 81%, Be 19%"}, {"frequency_cm-1": 380, "symmetry": "B1", "relative_intensity": null, "raman_active": false, "kinetic_energy": "S 100%"}, {"frequency_cm-1": 531, "symmetry": "E2", "relative_intensity": null, "raman_active": true, "kinetic_energy": "Be 81%, S 19%", "motion": "stretches Be–S"}, {"frequency_cm-1": 556, "symmetry": "A1 (∥ c)", "relative_intensity": 56, "raman_active": true, "kinetic_energy": "Be 78%, S 22%", "motion": "stretches Be–S"}, {"frequency_cm-1": 566, "symmetry": "E1 (⊥ c)", "relative_intensity": 100, "raman_active": true, "kinetic_energy": "Be 78%, S 22%", "motion": "stretches Be–S"}, {"frequency_cm-1": 609, "symmetry": "B1", "relative_intensity": null, "raman_active": false, "kinetic_energy": "Be 100%", "motion": "stretches Be–S"}]}, "ground_state": {"method": "r²SCAN", "program": "dft", "energy_above_hull_meV_per_atom": 8, "magnetic_order": "none"}, "notes_on_the_results": {"notes": ["The Born charges, as means over directions and each element's atoms, are 1.65 for Be and −1.65 for S.", "The remaining notes are on the crystal's structure and ground state.", "The crystal lies 8 meV per atom above another structure of this formula, a measured one (COD 9008836) in space group F-43m."]}, "run_times": {"this_property": ["r²SCAN DFPT Γ-point phonons, permittivity and Born charges with their ground state (4 atoms, 196 k-points, further k-points of its own for the field's response): 13 s on 4 vCPUs (Intel Xeon)."]}}